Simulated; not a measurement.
{"formula": "SrPdGa2Ge", "space_group": "Cmcm", "property": "plasma frequency and Fermi velocity", "method": {"name": "r²SCAN", "program": "The DFT code and BoltzTraP2 26.3.1", "known_error": "In our tests on 28 metals, its plasma frequencies missed the measured ones by 13% in the median and were mostly too high, most of all in the magnets Fe and FeSn, at 1.7 and 2.6 times the measured."}, "notes": ["BoltzTraP2 interpolated the bands from 414 irreducible k-points. The sums over the Fermi surface are at 300 K, without spin–orbit coupling. The plasma frequency is Drude's, unscreened. All electrons are taken to have one mean free path λ, which isn't calculated. Correlations that make electrons heavier are left out."], "structure": {"cell": {"a": 6.488, "b": 10.507, "c": 5.919}, "sites": [["Sr", "4c", 0, 0.2365, 0.25], ["Pd", "4c", 0, 0.8967, 0.25], ["Ga", "8e", 0.2721, 0, 0], ["Ge", "4c", 0, 0.6536, 0.25]], "relaxed_in": "r²SCAN", "starting_structure": "a calculated one, made by putting other elements into a structure from the Materials Project or the Crystallography Open Database and relaxing it with the learned potential PET-OMat"}, "values": {"plasma_frequency_eV": 4.48, "rms_fermi_velocity_1e5_m_per_s": 7.46, "resistivity_times_mean_free_path_1e-16_ohm_m2": 19.0, "lowest_plasma_frequency_eV": 4.38, "highest_plasma_frequency_eV": 4.57, "resistivity_times_mean_free_path_along_best_axis_1e-16_ohm_m2": 18.9, "resistivity_times_mean_free_path_along_worst_axis_1e-16_ohm_m2": 19.2}, "ground_state": {"method": "r²SCAN", "program": "dft", "energy_above_hull_meV_per_atom": 0, "magnetic_order": "none"}, "notes_on_the_results": {"notes": ["The plasma frequency is 4.57 eV along b, 4.48 along a and 4.38 along c, with a root mean square of 4.48. On their own k-mesh, these sums have 0.28 states per eV and atom at the Fermi level.", "The resistivity times λ is 18.9 × 10⁻¹⁶ Ω m² along b, 19.1 along a and 19.2 along c, with a harmonic mean of 19.0."]}, "run_times": {"this_property": ["r²SCAN single point with band energies, 5 runs (10 atoms, 240 k-points): from 9 s (bands at 72 k-points) to 22 s (bands at 320 k-points) on 16 vCPUs (AMD EPYC), summing to 84 s.", "BoltzTraP2, band interpolation and Boltzmann transport, 3 runs (10 atoms, 4 bands): from 6 s (414 irreducible k-points) to 10 s (72 irreducible k-points) on 4 vCPUs (AMD EPYC), summing to 25 s.", "Together these used 24 vCPU-minutes."]}}